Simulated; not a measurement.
{"formula": "CoNi2Pd6", "space_group": "Fmmm", "property": "magnetocrystalline anisotropy and orbital moments", "method": {"name": "r²SCAN with spin–orbit coupling, in the projected form, by second variation, summed by tetrahedra", "program": "dft", "known_error": "On 20 ferromagnetic metals in our tests, given their measured structures and orders, it had the measured easy direction for 16 and the anisotropy constant within a factor of two for 10, but another order can reverse its sign. r²SCAN has no unique form for spins that can tilt. On 60 random magnets with small cells, in the DFT code but with smearing, older PAW data and coarser k-meshes, the spin–orbit part in its multicollinear form, which we trust less, differed from the projected form's by a median of 21%, and had the other sign for 6. In the projected form, second variation came within 10% of self-consistent runs for 56 of the 58 of those that had both."}, "notes": ["Spin–orbit coupling is added to the collinear state by second variation. In r²SCAN the spin moments within atomic spheres are Co 2.34, Ni 1.09, Pd1 0.35, Pd2 0.35 μB. The magnetic atoms are taken to be those of Co and Ni.", "The anisotropy is for 0 K, and includes the dipolar energy. We haven't tested the orbital moments against measurements.", "An element's sites are numbered as they come in the structure.", "The remaining notes are on the crystal's structure and ground state.", "r²SCAN puts the magnetic metals Cr, Fe and Co too low in energy beside many of their compounds, so one that has been made can seem unstable, most of all where that element is among its competing phases.", "r²SCAN can give a metal moments that are too large, or that the real one lacks, and can choose the wrong order."], "caution": "Some of these results are doubtful; see the notes after them.", "values": {"anisotropy_constant_MJ_per_m3": 0.06, "anisotropy_energy_meV_per_magnetic_atom": 0.015, "easy_axis": "a", "hard_axis": "b", "direction_is_clear_of_the_k_point_error": false, "spin_magnetisation_T": 0.59, "orbital_moments_μB": {"spins along a": {"Co": 0.09, "Ni": 0.083, "Pd1": 0.037, "Pd2": 0.036}, "spins along c": {"Co": 0.091, "Ni": 0.081, "Pd1": 0.04, "Pd2": 0.035}}}, "structure": {"cell": {"a": 3.891, "b": 10.867, "c": 11.673}, "sites": [["Co", "4a", 0, 0, 0], ["Ni", "8i", 0, 0, 0.3346], ["Pd", "8h", 0, 0.3429, 0], ["Pd", "16m", 0, 0.1562, 0.1673]], "relaxed_in": "r²SCAN", "starting_structure": "a guess, made by putting other elements into another crystal's structure, and relaxing or resizing it with learned potentials"}, "ground_state": {"method": "r²SCAN", "program": "dft", "energy_above_hull_meV_per_atom": 4, "magnetic_order": "ferromagnetic"}, "notes_on_the_results": {"notes": ["The easiest direction comes out as a. Spins along c cost 0.015 meV per magnetic atom more, and along b, the hardest, 0.477. The barrier between the first two is K = 0.060 MJ/m³, to within about 0.046 from the k-points and how they are summed. K is too near its error, so which direction is easier isn't settled.", "In meV per magnetic atom, the energy along c less that along a is made of +0.0135 from spin–orbit coupling in second variation with smearing, +0.0007 from removing the smearing and +0.0011 from the dipolar fields between the atoms (without a sample's shape). Half the change in each element's spin–orbit energy is Co −0.0041, Ni +0.0226, Pd −0.0040. That splits what two elements cause together equally between them, and would add up to the first part if second order were exact.", "Orbital moments are means over a site's atoms, projected on orthogonalised (Löwdin) atomic orbitals, in second variation, and positive where parallel to the atom's spin.", "The anisotropy field 2|K|/M would be 0.253 T and the hardness 0.46, but no field, magnetic hardness or energy product is given as a value, since K's sign isn't settled.", "The dipolar part is summed over the spin density of the run without spin–orbit coupling. It leaves out each atom's field on itself, taking an atom to be all the points that lie nearest to it.", "In its projected form, r²SCAN sees the spin density only along the direction that is being tested, so a tilt of the spins away from that direction has no exchange field.", "By the DFT code's own check, the state without spin–orbit coupling may be unstable. No lower one was sought, and it could have another anisotropy.", "The finest k-mesh has 10,125 points. The directions' energies are summed on it by tetrahedra, which have no smearing but converge more slowly with the k-mesh. The density, the spin and orbital moments and the elements' shares have a Gaussian smearing of 0.1 eV. The PAW data and the cutoff, of 561 eV, are the defaults of the DFT code."]}, "run_times": {"this_property": ["r²SCAN single point (9 atoms, 375 k-points, spin-polarised): 57 s on 4 vCPUs (Intel Xeon).", "NumPy and SciPy, dipolar sum over the spin density: 6 s on 4 vCPUs (Intel Xeon).", "r²SCAN single point with force-theorem magnetic anisotropy, continued from the converged state, 2 runs (9 atoms, 375 k-points, spin-polarised): 7.4 min (3,000-point k-mesh for the non-self-consistent bands) and 14 min (10,125-point k-mesh for the non-self-consistent bands) on 4 vCPUs (Intel Xeon).", "Together these used 91 vCPU-minutes."]}}